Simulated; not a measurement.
{"formula": "C17H14FNO3", "space_group": "P2_1", "property": "effective masses", "method": {"name": "r²SCAN+rVV10 without spin–orbit coupling or phonons, as the bare bands' conductivity masses, averaged over each edge's carriers at 300 K", "program": "The DFT code and BoltzTraP2 26.3.1"}, "notes": ["A carrier's mass is the harmonic mean over directions.", "The distance to the next band is the least at one k-point, among the states within 0.1 eV of the edge.", "A density-of-states mass gives the effective density of states at 300 K, and can lie under the conductivity mass where a band isn't parabolic.", "Values are capped at 50 mₑ. A heavier mass is only rough, and the interpolation's noise can make it far too light.", "Coordinates of k are in the reciprocal axes of the conventional cell.", "The remaining notes are on the crystal's structure and ground state.", "In a crystal of molecules, the gap in r²SCAN+rVV10 was typically 35 to 45% narrower than by G₀W₀ in our tests."], "caution": "Some of these results are doubtful; see the notes after them.", "structure": {"cell": {"a": 6.475, "b": 10.086, "c": 10.738, "beta": 97.79}, "sites": [["C", "2a", 0.0447, 0, 0.1085], ["C", "2a", 0.0634, 0.917, 0.0074], ["C", "2a", 0.0581, 0.4265, 0.5623], ["C", "2a", 0.114, 0.3766, 0.0712], ["C", "2a", 0.1729, 0.6307, 0.7589], ["C", "2a", 0.1519, 0.542, 0.8688], ["C", "2a", 0.2698, 0.3064, 0.4498], ["C", "2a", 0.3287, 0.0941, 0.7445], ["C", "2a", 0.327, 0.5749, 0.6765], ["C", "2a", 0.3065, 0.6295, 0.3623], ["C", "2a", 0.31, 0.4204, 0.0504], ["C", "2a", 0.3291, 0.5033, 0.9492], ["C", "2a", 0.3785, 0.0074, 0.6526], ["C", "2a", 0.355, 0.7156, 0.2691], ["C", "2a", 0.3964, 0.4276, 0.5023], ["C", "2a", 0.4619, 0.1989, 0.7836], ["C", "2a", 0.4404, 0.5254, 0.4026], ["H", "2a", 0.0217, 0.6486, 0.7037], ["H", "2a", 0.1813, 0.0311, 0.1716], ["H", "2a", 0.2152, 0.8823, 0.99], ["H", "2a", 0.0988, 0.3107, 0.1489], ["H", "2a", 0.187, 0.0792, 0.7864], ["H", "2a", 0.1654, 0.6461, 0.4044], ["H", "2a", 0.2679, 0.2948, 0.3492], ["H", "2a", 0.2761, 0.9251, 0.6229], ["H", "2a", 0.25, 0.7965, 0.2391], ["H", "2a", 0.3214, 0.2148, 0.4978], ["H", "2a", 0.4237, 0.2663, 0.8557], ["H", "2a", 0.447, 0.3894, 0.1128], ["H", "2a", 0.4814, 0.5388, 0.9325], ["H", "2a", 0.4563, 0.8976, 0.4437], ["O", "2a", 0.0583, 0.3323, 0.474], ["O", "2a", 0.0946, 0.9568, 0.3917], ["O", "2a", 0.5073, 0.6109, 0.6887], ["N", "2a", 0.2577, 0.48, 0.5875], ["F", "2a", 0.2556, 0.7532, 0.8017]], "relaxed_in": "r²SCAN+rVV10", "starting_structure": "a measured one from the Crystallography Open Database"}, "values": {"electron_mass_mₑ": 30, "electron_masses_by_direction_mₑ": {"at 5° from a": 15, "along b": 46, "at 5° from the normal to the ab plane": "over 50"}, "electron_density_of_states_mass_mₑ": 15, "effective_density_of_conduction_states_at_300_K_per_cm3": 1.4e+21, "conduction_bottom_at": "zone-boundary point k = (0.5, 0, 0)", "distance_to_the_next_conduction_band_eV": 0.0, "hole_mass_mₑ": 19, "hole_masses_by_direction_mₑ": {"at 4° from c": 13, "along b": 15, "at 4° from the normal to the bc plane": "over 50"}, "hole_density_of_states_mass_mₑ": 12, "effective_density_of_valence_states_at_300_K_per_cm3": 1e+21, "valence_top_at": "zone-boundary point k = (0.5, 0, 0)", "distance_to_the_next_valence_band_eV": 0.0}, "ground_state": {"method": "r²SCAN+rVV10", "program": "dft", "energy_above_hull_meV_per_atom": 235, "magnetic_order": "none"}, "notes_on_the_results": {"notes": ["Electrons, whose edge lies at the zone-boundary point k = (0.5, 0, 0): 15.4 mₑ at 5° from a, 45.7 along b and 83 at 5° from the normal to the ab plane, with a harmonic mean of 30.3. Their density-of-states mass, with all bands and valleys, is 14.6 mₑ. At the edge's own wavevector, the next band lies 0.04 eV higher. Among the states within 0.1 eV of the edge, that vertical distance falls to zero.", "Holes, whose edge lies at the zone-boundary point k = (0.5, 0, 0): 12.9 mₑ at 4° from c, 15.0 along b and 64 at 4° from the normal to the bc plane, with a harmonic mean of 18.7. Their density-of-states mass, with all bands and valleys, is 12.0 mₑ. At the edge's own wavevector, the next band lies 0.09 eV lower. Among the states within 0.1 eV of the edge, that vertical distance falls to zero.", "HSE06 puts the conduction bottom near k = (0.38, 0, −0.12), so the electrons' masses may differ from these.", "HSE06 puts the valence top near k = (0.38, 0, −0.12), so the holes' masses may differ from these.", "The remaining notes are on the crystal's structure and ground state.", "The crystal's relaxation moved far from the starting structure.", "Its volume ends 7% smaller than in the measured structure from which it began. The calculation leaves out thermal and zero-point expansion."], "on_the_method": {"known_error": "We have no test on crystals of molecules or on bands as narrow as its electrons' and holes', whose masses depend strongly on the functional, and whose real carriers often hop as small polarons."}}, "run_times": {"this_property": ["r²SCAN+rVV10 single point with band energies, 5 runs (72 atoms, 16 k-points): from 22 s (bands at 2 k-points) to 4.1 min (bands at 320 k-points) on 16 vCPUs (Intel Xeon), summing to 11 min.", "BoltzTraP2, band interpolation and Boltzmann transport (72 atoms, 11 bands, 156 irreducible k-points): 3 s on 4 vCPUs (Intel Xeon).", "Together these used 2.8 vCPU-hours."]}}